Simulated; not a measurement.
{"formula": "Hf2Pd9In", "space_group": "P4/mmm", "property": "optical response and colour of a metal", "method": {"name": "r²SCAN", "program": "dft", "known_error": "In our tests on 21 metals, its reflectance near 633 nm missed the measured one by 4 percentage points in the median, but by 19 to 28 in copper, TiN and AuAl₂, and in an earlier test by 38 in VN."}, "notes": ["The spectrum is that of independent particles, without local fields or spin–orbit coupling. The free electrons' damping isn't calculated, but taken as 0.1 eV. The transitions between bands are smeared by 0.1 eV, and their lifetimes, which would smooth peaks and dips, are left out.", "A reflectance is a flat surface's at normal incidence, and the colour is that of its mirror reflection in daylight. They and ε are means over polarisations. The film is free-standing and has that mean ε, and the sunlight is AM1.5G. The sphere is far smaller than the wavelength, and a value for a range is a mean over photon energy.", "The lowest plasmon is taken as the first energy at which ε₁ rises through zero with an ε₂ under 2, or under 5 if that zero is sharp."], "values": {"unscreened_plasma_energy_of_free_electrons_eV": 3.13, "least_unscreened_plasma_energy_over_polarisations_eV": 2.83, "polarisation_of_plasmon_and_onset": "across c", "lowest_plasmon_eV": null, "interband_onset_eV": null, "reflectance_percent": {"450 nm": 63, "550 nm": 60, "633 nm": 59, "650 nm": 59}, "permittivity_at_633_nm": {"ε1": 14, "ε2": 37}, "interband_ε2": {"0.5 eV": 23, "0.75 eV": 20, "1 eV": 15, "1.25 eV": 16, "1.5 eV": 23, "2 eV": 36, "3 eV": 18, "5 eV": 7.6}, "colour_CIELAB": {"L*": 82, "a*": 0, "b*": -3, "C*": 3}, "sunlight_absorbed_by_an_opaque_piece_percent": 44, "daylight_through_a_10_nm_film_percent": 11, "width_of_hyperbolic_range_eV": 0.0, "absorption_of_a_small_sphere_in_water_um2_per_um3": {"400 to 700 nm": 8.8, "700 to 1350 nm": 2.6}, "mean_interband_ε2_from_800_to_2500_nm": 18}, "structure": {"cell": {"a": 3.987, "c": 11.967}, "sites": [["Hf", "2g", 0, 0, 0.3306], ["Pd", "1c", 0.5, 0.5, 0], ["Pd", "2e", 0, 0.5, 0.5], ["Pd", "2h", 0.5, 0.5, 0.335], ["Pd", "4i", 0, 0.5, 0.1711], ["In", "1a", 0, 0, 0]], "relaxed_in": "r²SCAN", "starting_structure": "a calculated one from the Alexandria database"}, "ground_state": {"method": "r²SCAN", "program": "dft", "energy_above_hull_meV_per_atom": 0, "magnetic_order": "none"}, "notes_on_the_results": {"notes": ["The free electrons' plasma energy is 3.13 eV (3.3 across c and 2.8 along c). The plasmon is given for light polarised across c, where the crystal conducts best. That polarisation's ε₁ first rises through zero at 0.66 eV, but with an ε₂ of 23 that is too damped to count as a plasmon. That polarisation has no plasmon up to 24 eV.", "Up to 8 eV, the mean ε₂ of the transitions between bands has a local peak of 37 at 1.9 eV. For light polarised across c, the ε₂ of the transitions between bands is already over 1 at 0.3 eV, the lowest energy that is looked at, so no onset is given.", "The absorption of a small sphere of it in water has no strong, clear peak between 0.5 and 5 eV, but rises to 70 μm² per μm³ by 5 eV. The sphere's plasmon needs ε₁ near −3.5 and a small ε₂.", "From 0.48 eV to 0.65 eV, ε₁ is negative for one polarisation and positive for another. But to count as hyperbolic it has to be larger in size than ε₂ in both, and no such range is 0.05 eV wide. Within that stretch it comes nearest at 0.55 eV, where ε is −10 + 27i across c and 9.5 + 26i along c."]}, "run_times": {"this_property": ["r²SCAN single point with independent-particle optics (12 atoms, 324 k-points, 162-point k-mesh for the optics, 227 bands, k·p interpolation between the k-points): 4.1 min on 4 vCPUs (AMD EPYC)."]}}